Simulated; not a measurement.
{"formula": "InGaS2", "space_group": "I4/mcm", "property": "Bader charges", "method": {"name": "r²SCAN, with Bader's analysis of the density", "program": "our DFT code", "known_error": "In our tests on over 100 crystals, our DFT code's and VASP's mean charges of an element differed by 0.01 e in the median, and by about 0.3 e at most, in perchlorates, where our DFT code's match a calculation with all the electrons."}, "notes": ["A Bader charge is not an oxidation state: in a salt it's usually smaller, and in an alloy it also counts how the atoms share the space.", "Our own script averages the atoms' charges, and gives any maximum of the density on a bond between two like atoms of a non-metal or metalloid to those atoms."], "caution": "The crystal's structure or ground state is in some doubt; see the notes after the results.", "values": {"mean_charges_e": {"In": 0.69, "Ga": 1.3, "S": -1.0}, "mean_basin_volumes_Å3": {"In": 24.8, "Ga": 12.4, "S": 28.3}}, "structure": {"cell": {"a": 7.855, "c": 6.088}, "sites": [["In", "4a", 0, 0, 0.25], ["Ga", "4b", 0, 0.5, 0.25], ["S", "8h", 0.1553, 0.6553, 0]], "relaxed_in": "r²SCAN", "starting_structure": "a calculated one from the Alexandria database"}, "ground_state": {"method": "r²SCAN", "program": "our DFT code", "energy_above_hull_meV_per_atom": 95, "magnetic_order": "none"}, "notes_on_the_results": {"notes": ["The remaining notes are on the crystal's structure and ground state.", "Another structure of this formula, one from Alexandria in space group I4/mcm too but with its atoms arranged differently, lies 76 meV per atom below the crystal.", "In r²SCAN, a gap as narrow as this crystal's is often half the real one, or less."]}, "run_times": {"this_property": ["Our DFT code, r²SCAN single point with Bader charges (8 atoms, 192 k-points): 8 s on 4 vCPUs (Intel Xeon)."]}}